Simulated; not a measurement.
{"formula": "Mg2NbGa4", "space_group": "I4/mmm", "property": "orbital make-up of the electronic states", "method": {"name": "r²SCAN, with Löwdin's projections of the states", "program": "our DFT code", "known_error": "In our tests on 61 crystals, our DFT code and VASP agreed within 0.05 eV on a centre and 1 point on a share nine times in ten, but another choice of orbitals often changes a share by 10 to 60% of itself, and typically moves a centre by 0.1 eV, or by 0.3 for an early metal's d and 0.7 for a metal's p."}, "notes": ["Our DFT code projects the states on free atoms' orbitals, made orthogonal by Löwdin's method, and our own script averages over energy, so counts and shares are approximate.", "A shell's centre is the mean energy of the middle 80% of its filled states, over all its element's atoms, and its marks are the means around their 10% and 90% points. Its count includes its share of the bonds, so a formally empty shell has one too.", "Energies are from the Fermi level, and states are counted down to −17 eV. A shell may have gaps between its marks, so its centre is a mean and needn't be a level. Weight in a distant band can pull a mark far out, and the centre too.", "Densities of states are of both spins, and are converged to about 5%, except beside narrow peaks and in dips. Those at the Fermi level are averaged over about 0.1 eV, so beside a steep edge they take in its tail.", "The rest of the states lies in shells that aren't named, such as most elements' outer s, or in no orbital, as between the atoms. Most metals' empty p shells aren't projected on, so their neighbours' counts and shares take in part of that weight."], "values": {"filled_shells": {"Nb 4d": {"electrons_per_atom": 4.8, "centre_eV": -2.49, "lower_mark_eV": -5.6, "upper_mark_eV": -0.9}, "Ga 4s": {"electrons_per_atom": 1.2, "centre_eV": -6.81, "lower_mark_eV": -9.6, "upper_mark_eV": -3.1}, "Ga 4p": {"electrons_per_atom": 2.4, "centre_eV": -3.46, "lower_mark_eV": -7.8, "upper_mark_eV": -0.9}}, "states_at_the_fermi_level_per_eV_per_atom": 0.36, "mean_states_per_eV_per_atom_in_ranges_from_the_fermi_level": {"−1.5 to 0 eV": 0.25, "−0.3 to 0 eV": 0.34, "0 to 0.3 eV": 0.43, "0 to 1.5 eV": 0.54}, "shares_at_the_fermi_level_percent": {"Ga 4p": 54, "Nb 4d": 32, "Ga 4s": 8, "the rest": 6}, "states_at_the_fermi_level_per_eV_per_atom_of_its_element": {"Nb 4d": 0.8, "Ga 4s": 0.049, "Ga 4p": 0.35}}, "structure": {"cell": {"a": 5.734, "c": 7.819}, "sites": [["Mg", "4c", 0, 0.5, 0], ["Nb", "2a", 0, 0, 0], ["Ga", "8f", 0.25, 0.25, 0.25]], "relaxed_in": "r²SCAN", "starting_structure": "a calculated one from the Alexandria database"}, "ground_state": {"method": "r²SCAN", "program": "our DFT code", "energy_above_hull_meV_per_atom": 97, "magnetic_order": "none"}, "notes_on_the_results": {"notes": ["Within 1.5 eV of the Fermi level the density of states, per eV and atom and averaged over about 0.1 eV, is highest (0.75) at +1.10 eV. Within 1.5 eV of the Fermi level it is lowest (0.16) at −1.10 eV."]}, "run_times": {"this_property": ["Our DFT code, r²SCAN single point with density of states (7 atoms, 9×9×9 k-mesh, 16×16×16 k-mesh for the density of states): 28 s on 16 vCPUs (Intel Xeon)."]}}